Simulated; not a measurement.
{"formula": "FrCoPO4", "space_group": "Pna2_1", "property": "relaxed structure and formation energy", "method": {"name": "r²SCAN+U (U = 2.3 eV on Co)", "program": "dft", "known_error": "On oxides and halides with a U in our tests, it missed measured formation enthalpies by 0.03 eV per atom and volumes by 1% on average."}, "notes": ["DFT took every step of the relaxation. No distortion of lower symmetry was looked for, except any that an order of spins or orbitals brings, so the crystal may be unstable against one.", "The values with spin–orbit coupling rest on a further run, with no atom moved and the spins started along c. All the others leave it out.", "The hull is built from a list of measured and predicted phases of these elements, in the same method. Most of those were relaxed by a learned potential and then loosely by DFT, which in a few left the potential's cell as it was.", "The energies of the metals with a U, and of O₂, F₂ and Cl₂, each have a shift that is fitted to measured formation enthalpies.", "A label such as O1 counts that element's sites, in the structure's order.", "Our list of phases has no other structure of this formula, so none was compared.", "Nearly all the compounds of Fr from which the hull is built are copies of like elements' compounds, so a missing competing phase is likelier than usual.", "Francium has no stable isotope, so this crystal is radioactive.", "In our tests on oxides, the gap in r²SCAN with a U missed measured ones by 0.5 eV on average, and was about as often too wide as too narrow.", "r²SCAN+U can choose the wrong magnetic order, or give one to a crystal that really has none."], "caution": "Some of these results are doubtful; see the notes after them.", "structure": {"cell": {"a": 9.535, "b": 9.413, "c": 5.469}, "sites": [["Fr", "4a", 0.0034, 0.2001, 0], ["Co", "4a", 0.1708, 0.5838, 0.0065], ["P", "4a", 0.1911, 0.4108, 0.5068], ["O", "4a", 0.0318, 0.3907, 0.5106], ["O", "4a", 0.2383, 0.7735, 0.0957], ["O", "4a", 0.235, 0.5336, 0.6782], ["O", "4a", 0.2416, 0.4456, 0.2449]], "relaxed_in": "r²SCAN+U (U = 2.3 eV on Co)", "before_relaxation": {"source": "a guess, made by putting other elements into another crystal's structure, with its cell estimated from like compounds, by learned potentials and a fit to DFT's volumes", "space_group": "Pna2_1", "cell": {"a": 9.481, "b": 9.512, "c": 5.452}, "sites": [["Fr", "4a", 0.0027, 0.2052, 0], ["Co", "4a", 0.1725, 0.5877, 0.0001], ["P", "4a", 0.1938, 0.4119, 0.4987], ["O", "4a", 0.0325, 0.3845, 0.499], ["O", "4a", 0.2304, 0.778, 0.0928], ["O", "4a", 0.2332, 0.5371, 0.6703], ["O", "4a", 0.2461, 0.449, 0.2353]]}}, "values": {"formation_energy_eV_per_atom": -2.236, "energy_above_hull_meV_per_atom": 0, "band_gap_eV": 3.8, "gap_is_direct": false, "least_direct_gap_eV": 3.88, "density_g_per_cm3": 5.1, "volume_Å3_per_atom": 17.53, "magnetic_order": "antiferromagnetic", "kind_of_order_is_decided_in_this_method": true, "net_moment_μB_per_formula_unit": 0.0, "formation_energy_with_spin_orbit_eV_per_atom": -2.237, "band_gap_with_spin_orbit_eV": 3.8, "dimensions_of_bonding": 3, "is_polar": true, "nearest_neighbours_Å": {"P–O": 1.53, "Co–O": 1.95, "Fr–O": 3.1}, "neighbours": {"Fr": "11 O at 3.10 to 3.87 Å and 2 Co at 3.77 and 3.82 Å [1 more O at 4.00 Å]", "Co": "4 O (2 at 1.95 and 2 at 1.96 Å) [CoO₄ tetrahedron, angles 102 to 115°]", "P": "4 O (1 at 1.53, 1 at 1.54 and 2 at 1.55 Å)", "O1 and O2": "1 P at 1.53 to 1.54 Å, 1 Co at 1.95 to 1.96 Å (P–O–Co 146 to 166°) and 2 Fr at 3.20 to 3.38 Å", "O3": "1 P at 1.55 Å, 1 Co at 1.95 Å (P–O–Co 131°) and 3 Fr (1 at 3.10, 1 at 3.52 and 1 at 3.81 Å)", "O4": "1 P at 1.55 Å, 1 Co at 1.96 Å (P–O–Co 130°) and 3 Fr (1 at 3.15, 1 at 3.51 and 1 at 3.69 Å)"}, "shortest_distances_of_other_pairs_Å": {"Fr–P": 3.8}, "lowest_mixture_of_other_formulas": [{"formula": "Co3(PO4)2", "space_group": "P2_1/c", "share_of_atoms": 0.464, "formation_energy_eV_per_atom": -2.041, "structure_is_from": "the Materials Project"}, {"formula": "Fr4P2O7", "space_group": "P6_3/mmc", "share_of_atoms": 0.464, "formation_energy_eV_per_atom": -2.432, "structure_is_by_analogy": true}, {"formula": "CoO", "space_group": "P6_3mc", "share_of_atoms": 0.071, "formation_energy_eV_per_atom": -1.233, "structure_is_from": "the Materials Project"}], "energy_above_that_mixture_meV_per_atom": -72}, "notes_on_the_results": {"notes": ["Through its 4 O, Co shares corners with 4 P. Through its 4 O, P shares corners with 4 Co. That count leaves out Fr.", "The formation energy is relative to bcc Fr (a calculated form, as the solid has never been made), Co's fitted energy, black P (measured enthalpies usually start from red P or else from white P, which lies higher) and O₂'s fitted energy.", "The CoO in the mixture lies 4 meV per atom below its usual form, which is in space group Fm-3m (COD 1533087).", "The relaxed crystal is itself among the listed phases, one built by analogy with a form of CsCoPO₄.", "Occupations of the d shells' natural orbitals, out of 1 for each spin, with U = 2.3 eV on Co: Co, majority 1.00 × 2, 0.99 × 3 and minority 1.00 × 2, 0.09 × 2, 0.08.", "The electrons with a U may settle in several states, and this is the lowest that a search found in this cell.", "The band gap is indirect, from the zone-boundary point k = (0, 0.5, 0.5) to Γ. The least direct gap lies at Γ. Here k is in the reciprocal axes of the conventional cell."]}, "run_times": {"relaxation_and_ground_state": ["r²SCAN+U single point, 7 runs (28 atoms): from 95 s (12 k-points, spin-polarised, light settings) to 6.5 min (24 k-points, spin-polarised) on 4 vCPUs (Intel Xeon), summing to 29 min.", "r²SCAN+U single point, 15 runs (spin-polarised): from 21 s (28 atoms, 24 k-points, light settings) to 4.9 min (28 atoms, 90 k-points) on 16 vCPUs, summing to 30 min.", "r²SCAN+U search for the lowest filling of the orbitals, 2 runs (28 atoms, 8 k-points, spin-polarised, light settings): 1.9 to 5.9 min each on 4 vCPUs (Intel Xeon).", "r²SCAN+U relaxation (28 atoms, 24 k-points, spin-polarised, 8 steps): 5.7 min on 16 vCPUs (Intel Xeon).", "r²SCAN+U single point with band energies, 4 runs (28 atoms, spin-polarised): from 2.5 min (16 k-points, bands at 14 k-points) to 9.8 min (90 k-points, bands at 75 k-points) on 16 vCPUs (Intel Xeon), summing to 26 min.", "r²SCAN+U+SOC single point with band energies (28 atoms, 16 k-points, bands at 14 k-points): 8.7 min on 16 vCPUs (Intel Xeon).", "Together these used 21 vCPU-hours."]}}